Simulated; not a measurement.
{"film": "hydrogenated amorphous silicon, with 10% H", "guest": "Rh", "method": "Plane-wave PAW DFT in our DFT code, at Γ, in fixed periodic cells with one added atom of the guest. Many starts were proposed by a learned potential, and r²SCAN found every structure here, with a cutoff of 330 eV, coarse grids and a held total spin. Energies are single points at those structures, with a free spin and the program's search for lower electronic states, in r²SCAN, r²SCAN+rVV10 and PBEsol at 570 eV, and in HSE06 and DD-PBE0 at 510 eV. (The cutoffs are smooth, and the program's warnings quote their upper ends, 10% higher.) Another method may prefer another site, spin or path than r²SCAN's. DD-PBE0 is PBE0 with 1/ε∞ of exact exchange, here 0.09. A full shell with a wide gap was tested for a magnetic state only in r²SCAN. There is no spin–orbit coupling, and no thermal or zero-point term. A cell's highest filled and lowest empty Kohn–Sham levels are given where they lie at the guest, shifted for its images, which can put them outside the gap.", "cells": "The film is modelled by 6 periodic cells, with no surface, which were chosen from 20 for a low energy, a wide gap and few dangling bonds. First learned NEP potentials quenched them from the melt at a median rate of about 20 K/ps and a chosen density, with springs against gas molecules, and the learned PET-MAD-S 1.6 annealed those. r²SCAN, in an earlier build of our DFT code, then aged each by keeping whichever of over 100 local disturbances lowered it, and r²SCAN+rVV10 relaxed it to zero stress. This record uses 3 of them.", "check_against_measurements": "We found no measured energy of solution or charge level to check these against. Ten ions' bonds in silica, two silicate glasses and As₂Se₃ were a mean of 3.7% from those in X-ray absorption, and mostly too long, which missed our mark of 3%. The measured ions have compensating charges nearby, which these lack, and six are in a glass of another composition.", "known_errors": "Cells scatter by a median 0.14 eV, and in 10 trials another seed's first search moved the stablest energy by a mean of 0.15 eV (each about 6% of a typical one), and at worst by 0.65 eV. In cells four times as large, 9 energies at charge +1 moved by a mean of 0.02 eV (about 1%), 16 at +2 by 0.10 eV (2%), and 10 at higher charges by 0.25 eV (5%), and at worst by 0.53 eV. About a tenth of charged sites have a potential that is centred away from the guest, and can be further off. VASP's r²SCAN, at the same structures, differed from 21 energies of solution by a mean of 0.04 eV (1.5%). A search twice as hard found a site over 0.1 eV lower for 16 of 81 charges, and ended that much higher for 3. Real films have rarer and deeper sites, and other defects, than a few small cells do, and their density may differ.", "film_alone": {"atoms_in_a_cell": {"H": 12, "Si": 108}, "density_g_per_cm3": 2.16, "r²SCAN_permittivity_at_Γ_as_a_median_of_three_cells": {"static": 11.52, "optical": 11.04}, "gap_at_Γ_eV": {"r²SCAN": 1.27, "r²SCAN+rVV10": 1.26, "PBEsol": 1.04, "HSE06": 1.65, "DD-PBE0": 1.51}}, "definitions": "An energy of solution is that of moving one atom from its own crystal (fcc Rh, relaxed in each semilocal method on a dense mesh), or from the vacuum, to the lowest site found in a cell. Any electrons go to or from the middle of that method's gap. A real contact sets another Fermi level, and each eV higher adds the charge × 1 eV, so a negative energy needn't mean that the metal dissolves. A charge is the whole cell's, and needn't be the guest's oxidation state. Its images are corrected by Kumagai and Oba's scheme. Charges from −1 to +3 were tried. A learned potential relaxed over 100 starts in a cell, in its voids and its bonds, and at each charge r²SCAN relaxed the lowest few and some others. The guest replaces no atom, so a slow reaction with the film could end lower. A charge has values only if r²SCAN leaves no loose electron, hole or spin in the film in at least half of the cells, though the film's own bonds may take up or give a pair of electrons. A level under 0 or over the gap lies in a band. Two of the film's atoms count as bonded up to 0.33 Å over their covalent radii's sum, unless both are Si, Ge, B or P and they share two or more N, O or C neighbours. A bond is listed as broken or made only if their distance also changes by over 0.5 Å, and a metal's contacts with metals, Si or Ge aren't listed.", "stablest_charge_at_mid-gap": {"r²SCAN": "−1", "r²SCAN+rVV10": "−1", "PBEsol": "+1", "HSE06": "−1", "DD-PBE0": "−1"}, "its_mean_energy_of_solution_eV": {"from_its_crystal": {"r²SCAN": -1.6, "r²SCAN+rVV10": -1.57, "PBEsol": -1.45}, "from_the_free_atom": {"r²SCAN": -7.0, "r²SCAN+rVV10": -7.36, "PBEsol": -8.13, "HSE06": -6.17, "DD-PBE0": -6.77}}, "references'_moments_μB": {"the_free_atom": 3.0}, "mean_charge_levels_over_the_valence_edge_eV": {"r²SCAN": {"+1/−1": 0.54}, "r²SCAN+rVV10": {"+1/−1": 0.54}, "PBEsol": {"+1/−1": 0.54}, "HSE06": {"+1/−1": 0.75}, "DD-PBE0": {"+1/−1": 0.71}}, "methods_agree_on": {"the_stablest_charge": false, "the_sign_from_its_crystal": true, "the_sign_from_the_free_atom": true}, "by_charge": {"−1": {"mean_from_its_crystal_eV": {"r²SCAN": -1.6, "r²SCAN+rVV10": -1.57, "PBEsol": -1.42}, "mean_from_the_free_atom_eV": {"r²SCAN": -7.0, "r²SCAN+rVV10": -7.36, "PBEsol": -8.1, "HSE06": -6.17, "DD-PBE0": -6.77}, "r²SCAN_lowest_sites": {"cell 1": {"from_its_crystal_eV": -1.41, "charge_correction_in_that_eV": 0.12, "film's_bonds_changed": {"broken": {"Si–Si": 2}}, "neighbours_Å": "Si 2.21, Si 2.31, Si 2.35, Si 2.38, Si 2.59, Si 2.92", "cell's_moment_μB": 0, "atoms_within_3.6_Å_of_the_guest_xyz": "Si 0.04 -0.90 2.01; Si -0.04 1.77 1.49; Si -2.32 -0.11 -0.30; Si 1.88 -0.46 -1.39; Si -1.20 -0.59 -2.21; Si 0.35 -2.28 -1.80; Si -0.44 3.53 0.03"}, "cell 2": {"from_its_crystal_eV": -1.66, "charge_correction_in_that_eV": 0.11, "film's_bonds_changed": {"broken": {"Si–Si": 5}, "made": {"Si–Si": 4}}, "neighbours_Å": "Si 2.31, Si 2.35, Si 2.37, Si 2.44, Si 2.45, Si 2.50", "cell's_moment_μB": 0, "highest_filled_level": {"over_the_film's_valence_edge_eV": 0.9, "share_on_the_guest": 0.25}, "atoms_within_3.6_Å_of_the_guest_xyz": "Si -2.27 0.37 -0.09; Si 0.36 -2.29 -0.38; Si -1.20 -0.62 1.95; Si 1.05 2.10 0.67; Si -0.50 -0.04 -2.39; Si 1.04 0.29 2.26; Si 1.40 2.56 -1.66"}, "cell 3": {"from_its_crystal_eV": -1.73, "charge_correction_in_that_eV": 0.11, "film's_bonds_changed": {"broken": {"Si–H": 1, "Si–Si": 5}, "made": {"Si–H": 1, "Si–Si": 4}}, "neighbours_Å": "H 2.22, Si 2.28, Si 2.32, Si 2.36, Si 2.68", "cell's_moment_μB": 0, "atoms_within_3.6_Å_of_the_guest_xyz": "H 0.05 -1.88 -1.18; Si 0.33 2.09 0.85; Si -0.27 -0.29 2.28; Si 2.30 -0.51 0.21; Si 1.44 -1.46 -1.70; Si -2.16 0.31 -1.55; Si 0.85 3.19 -1.19"}}}, "+1": {"mean_from_its_crystal_eV": {"r²SCAN": -1.4, "r²SCAN+rVV10": -1.38, "PBEsol": -1.45}, "mean_from_the_free_atom_eV": {"r²SCAN": -6.81, "r²SCAN+rVV10": -7.17, "PBEsol": -8.13, "HSE06": -6.02, "DD-PBE0": -6.67}, "r²SCAN_lowest_sites": {"cell 1": {"from_its_crystal_eV": -1.15, "charge_correction_in_that_eV": 0.11, "film's_bonds_changed": {"broken": {"Si–Si": 2}, "made": {"Si–Si": 1}}, "neighbours_Å": "Si 2.34, Si 2.35, Si 2.37, Si 2.54, Si 2.56, Si 2.85", "cell's_moment_μB": 0, "atoms_within_3.6_Å_of_the_guest_xyz": "Si -0.92 -2.11 -0.39; Si -0.98 0.89 -1.94; Si -1.60 0.27 1.73; Si 2.36 0.33 0.85; Si 0.60 -0.07 2.49; Si 2.33 -1.39 -0.86; Si -1.01 2.95 -0.89; Si 1.03 -3.35 -0.55"}, "cell 2": {"from_its_crystal_eV": -1.58, "charge_correction_in_that_eV": 0.13, "film's_bonds_changed": {"broken": {"Si–Si": 4}, "made": {"Si–Si": 4}}, "neighbours_Å": "Si 2.31, Si 2.36, Si 2.37, Si 2.51, Si 2.52, Si 2.56", "cell's_moment_μB": 0, "atoms_within_3.6_Å_of_the_guest_xyz": "Si -2.25 0.44 -0.29; Si -1.21 -0.58 1.94; Si 0.13 -2.33 -0.39; Si 0.98 0.44 2.27; Si 0.95 2.25 0.61; Si -0.65 0.11 -2.47; Si 1.34 2.73 -1.72"}, "cell 3": {"from_its_crystal_eV": -1.48, "charge_correction_in_that_eV": 0.1, "film's_bonds_changed": {"broken": {"Si–Si": 2}, "made": {"Si–Si": 2}}, "neighbours_Å": "Si 2.37, Si 2.39, Si 2.41, Si 2.45, Si 2.46, Si 2.50", "cell's_moment_μB": 0, "atoms_within_3.6_Å_of_the_guest_xyz": "Si 1.09 -0.93 -1.89; Si -1.19 -1.55 -1.36; Si -0.29 -0.68 2.30; Si -2.07 0.53 1.18; Si 2.26 -0.93 0.35; Si -1.32 2.03 -0.62; Si -2.86 -1.46 0.31; H 2.26 -2.40 0.65"}}}}, "charges_with_no_value": {"0": "In r²SCAN much of the spin lies in the film, away from the guest, in most or all of the cells.", "+2": "In r²SCAN a hole lies in the film, or in a new bond between its anions, in most or all of the cells.", "+3": "In r²SCAN a hole lies in the film, or in a new bond between its anions, in most or all of the cells."}, "doubts": ["Some of these results are doubtful; see the notes after them."], "notes_on_the_results": {"doubts": ["No lower charge than the stablest was tried.", "At charge −1 in cell 3, the film ends 0.92 eV lower in r²SCAN once the guest is taken out again, and that gain isn't counted.", "At charge −1, the cells' sites rank quite differently in PBEsol than in r²SCAN, so the mean there is probably too high, and its levels unsure.", "At charge +1 in cell 3, the film ends 0.21 eV lower in r²SCAN once the guest is taken out again, and that gain isn't counted."]}, "run_times": ["the guest's starting places, by geometry alone, 3 runs: 14 to 16 s each on 4 vCPUs (AMD EPYC).", "relaxations with a learned potential, and not DFT, 30 runs (121 atoms): 3 to 20 s each on one shared H100.", "relaxations at each charge, in r²SCAN at the searches' cutoff, in our DFT code, 3 runs (121 atoms): 5,516 to 5,532 s each on 16 vCPUs (Intel Xeon, Intel Xeon 6975P-C).", "relaxations at each charge, in r²SCAN at the searches' cutoff, in our DFT code, 3 runs (121 atoms): 1,707 to 2,158 s each on 4 vCPUs (AMD EPYC 9755).", "single points in r²SCAN, then r²SCAN+rVV10, then PBEsol, with the search for lower states, in our DFT code, 12 runs (120 to 121 atoms): 88 to 666 s each on 8 vCPUs (AMD EPYC, AMD EPYC 9755, Intel Xeon).", "single points in HSE06, then DD-PBE0, with the search for lower states, in our DFT code, 3 runs (120 atoms): 24 to 35 s each on one H200.", "relaxations of the film with the guest taken out, in r²SCAN at the searches' cutoff, in our DFT code, 3 runs (120 atoms): 795 to 2,548 s each on 4 vCPUs (AMD EPYC 9755).", "single points in r²SCAN, with the search for lower states, in our DFT code, 3 runs (120 atoms): 148 to 355 s each on 8 vCPUs (AMD EPYC 9755).", "single points in HSE06, then DD-PBE0, with the search for lower states, in our DFT code, 9 runs (121 atoms): 22 to 34 s each on one H100.", "the free atom in r²SCAN, in our DFT code (1 atoms): 34 s on 8 vCPUs (AMD EPYC).", "the free atom in r²SCAN+rVV10, in our DFT code (1 atoms): 91 s on 8 vCPUs (Intel Xeon).", "the free atom in PBEsol, in our DFT code (1 atoms): 21 s on 8 vCPUs (AMD EPYC).", "the free atom in HSE06, in our DFT code (1 atoms): 59 s on 8 vCPUs (Intel Xeon).", "the free atom in DD-PBE0, in our DFT code (1 atoms): 60 s on 8 vCPUs (AMD EPYC).", "the guest's own crystal, relaxed in r²SCAN, in our DFT code (1 atoms): 12 s on 8 vCPUs (AMD EPYC).", "the guest's own crystal, relaxed in r²SCAN+rVV10, in our DFT code (1 atoms): 25 s on 8 vCPUs (Intel Xeon).", "the guest's own crystal, relaxed in PBEsol, in our DFT code (1 atoms): 13 s on 8 vCPUs (AMD EPYC)."]}